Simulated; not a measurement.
{"formula": "Ta2NbO7F", "space_group": "Cmmm", "property": "Seebeck coefficient against doping and temperature", "of": {"carriers": "electrons"}, "method": {"name": "Boltzmann equation at a constant relaxation time, on r²SCAN's bands with spin–orbit coupling", "program": "The DFT code and BoltzTraP2 26.3.1", "known_error": "In our only tests with gaps over 1 eV in r²SCAN, on three oxides and TiCoSb, whose gaps reach 2.2 eV, it fell short of all 14 measured coefficients, typically by a third."}, "notes": ["BoltzTraP2 interpolated the bands from 374 k-points that symmetry leaves distinct, and misses further points near the edges by about 1 meV.", "Each mass is that of one parabolic band with as many electrons and the same conductivity or Seebeck coefficient.", "The values without an axis are for grains of all orientations side by side.", "While one sign of carrier conducts, the coefficient depends on how the relaxation time changes with energy, and not on its length. The second set of values has scattering in proportion to the density of states, which in doped crystals missed measurements by more, nearly always falling short, and sometimes had the wrong sign.", "Doping only moves the Fermi level in the static crystal's bands, which is crude at 10²¹ per cm³. Phonon drag and polarons are left out, and whether the crystal can be so doped or so heated isn't calculated.", "The remaining notes are on the crystal's structure and ground state.", "The gap in r²SCAN is typically 20 to 30% too narrow, by our tests."], "values": {"net_doping_per_cm3": [1e+18, 1e+19, 1e+20, 1e+21], "seebeck_coefficient_microvolt_per_K": {"300 K": [-458, -268, -129, -32], "600 K": [-587, -391, -212, -64], "900 K": [-650, -452, -261, -92]}, "seebeck_coefficient_with_scattering_by_density_of_states_microvolt_per_K": {"300 K": [-386, -196, -47, -27], "600 K": [-492, -297, -129, -48], "900 K": [-566, -370, -189, -63]}, "seebeck_coefficient_by_axis_microvolt_per_K": {"a": {"300 K": [-464, -274, -137, -27], "600 K": [-587, -391, -207, -60], "900 K": [-644, -447, -254, -93]}, "b": {"300 K": [-453, -262, -120, -24], "600 K": [-574, -378, -199, -52], "900 K": [-634, -436, -245, -78]}, "c": {"300 K": [-459, -268, -130, -35], "600 K": [-591, -396, -216, -68], "900 K": [-655, -458, -266, -95]}}, "conductivity_over_relaxation_time_1e18_per_ohm_m_s": {"300 K": [0.054, 0.54, 5.2, 44], "600 K": [0.051, 0.51, 5.0, 43], "900 K": [0.048, 0.48, 4.7, 41]}, "conductivity_over_relaxation_time_by_axis_1e18_per_ohm_m_s": {"a": {"300 K": [0.017, 0.17, 1.8, 12], "600 K": [0.017, 0.17, 1.7, 13], "900 K": [0.016, 0.16, 1.5, 12]}, "b": {"300 K": [0.037, 0.36, 3.3, 22], "600 K": [0.032, 0.32, 3.0, 22], "900 K": [0.028, 0.28, 2.7, 21]}, "c": {"300 K": [0.11, 1.1, 10, 96], "600 K": [0.1, 1.0, 10, 94], "900 K": [0.1, 1.0, 9.9, 91]}}, "fermi_level_above_the_conduction_band_bottom_eV": {"300 K": [-0.07, 0.0, 0.09, 0.31], "600 K": [-0.21, -0.08, 0.06, 0.31], "900 K": [-0.37, -0.19, 0.0, 0.3]}, "conductivity_mass_in_electron_masses": {"300 K": [0.52, 0.52, 0.54, 0.65], "600 K": [0.55, 0.55, 0.57, 0.66], "900 K": [0.59, 0.59, 0.6, 0.68]}, "seebeck_mass_in_electron_masses": {"300 K": [0.76, 0.78, 1.1, 1.1], "600 K": [1.0, 1.0, 1.1, 1.1], "900 K": [1.1, 1.1, 1.1, 1.1]}, "highest_power_factor_over_relaxation_time_1e10_W_per_m_K2_s": {"300 K": 11, "600 K": 27, "900 K": 43}, "doping_at_that_power_factor_per_cm3": {"300 K": 3e+20, "600 K": 3e+20, "900 K": 4e+20}, "seebeck_coefficient_at_that_power_factor_microvolt_per_K": {"300 K": -92, "600 K": -137, "900 K": -155}, "with_a_coefficient_of_at_least_100_microvolt_per_K": {"highest_power_factor_over_relaxation_time_1e10_W_per_m_K2_s": {"300 K": 11}, "doping_at_that_power_factor_per_cm3": {"300 K": 2e+20}, "seebeck_coefficient_at_that_power_factor_microvolt_per_K": {"300 K": -100}}, "gap_of_these_bands_eV": 2.27}, "structure": {"cell": {"a": 6.445, "b": 10.713, "c": 3.842}, "sites": [["Ta", "4i", 0, 0.3019, 0], ["Nb", "2a", 0, 0, 0], ["O", "2d", 0, 0, 0.5], ["O", "4j", 0, 0.3147, 0.5], ["O", "8p", 0.1913, 0.1464, 0], ["F", "2b", 0.5, 0, 0]], "relaxed_in": "r²SCAN", "starting_structure": "a calculated one, made by putting other elements into a structure from the Materials Project or the Crystallography Open Database and relaxing it with the learned potential PET-OMat"}, "ground_state": {"method": "r²SCAN", "program": "dft", "energy_above_hull_meV_per_atom": 11, "magnetic_order": "none"}, "notes_on_the_results": {"notes": ["The bands have a gap of 2.27 eV, against a gap of 2.28 eV without spin–orbit coupling.", "Within 0.3 eV of their bottom, the conduction bands have minima at the zone-boundary point k = (0, 1, 0) (one valley) and at the zone-boundary point k = (0.5, 0.5, 0) (2 valleys, 0.10 eV higher). Here k is in the reciprocal axes of the conventional cell. Valleys with a barrier of under 15 meV between them count as one.", "The highest power factor is sought among the dopings of 10¹⁷ to 10²¹ per cm³ that give the coefficient the carriers' own sign, and leave the Fermi level within 0.5 eV of the gap. At 300 K its coefficient is under 100 μV/K in size, so the carriers' own conduction of heat would leave a poor thermoelectric."]}, "run_times": {"this_property": ["r²SCAN+SOC single point with band energies, 3 runs (11 atoms, 72 k-points): from 10 s (bands at 60 k-points) to 29 s (bands at 216 k-points) on 16 vCPUs (Intel Xeon), summing to 53 s.", "BoltzTraP2, band interpolation and Boltzmann transport (11 atoms, 10 bands, 374 irreducible k-points): 8 s on 4 vCPUs (Intel Xeon).", "BoltzTraP2, band interpolation and search for valleys (11 atoms, 10 bands, 374 irreducible k-points): 4 s on 4 vCPUs (Intel Xeon).", "Together these used 15 vCPU-minutes."]}}